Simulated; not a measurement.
{"formula": "Na3Ac2NpTe6", "space_group": "C2/m", "property": "refractive index and optical absorption", "method": {"name": "r²SCAN+rVV10 by independent particles, moved to HSE06's gap, without excitons, local fields, phonons or spin–orbit coupling", "program": "dft", "known_error": "We have no test on magnets, and in our tests on 54 other crystals with direct gaps over 1.2 eV, it missed the refractive index measured below the gap by 3% on average."}, "notes": ["In a magnet one shift for all transitions is crude, and those within an ion's own shell, which colour many such crystals, are missing. With Np, spin–orbit coupling could lower the edge by anything from almost nothing to about 1.2 eV, and no value from this spectrum is corrected for that. If p, d or f levels of Np and Te form a band edge, spin–orbit coupling mixes them, which can brighten a weak or forbidden transition, though not one that parity forbids, and can shrink the spread between polarisations. r²SCAN+rVV10 misplaces the f levels of Np, so the transitions from or to them are unreliable.", "Spin–orbit coupling, which is left out, splits a partly filled f shell, and may change the gap and this spectrum markedly.", "The onsets share the error of HSE06's gap. We have no test on such magnets, and in our tests on four magnetic dioxides of actinides HSE06 missed the measured gap by 0.3 eV on average.", "The remaining notes are on the crystal's structure and ground state.", "A partly filled 5f shell has several states in r²SCAN, and a calculation can end in one that is up to 0.1 eV per atom above the lowest, with another gap and another ranking of the magnetic orders.", "The ground state's moments on neptunium are the spins alone, without the orbital moments that spin–orbit coupling brings. The real moments on neptunium, and their order, may be quite different, or they may vanish.", "With moments on an open 5f shell, the gap in r²SCAN+rVV10 was typically one to two thirds of HSE06's in our tests, both without spin–orbit coupling, which may narrow them.", "With spin–orbit coupling a gap in r²SCAN+rVV10 is usually too narrow, so it needn't be nearer the real one than the gap without.", "r²SCAN+rVV10 can choose the wrong magnetic order, or give one to a crystal that really has none."], "caution": "The crystal's structure or ground state is in some doubt; see the notes after the results.", "values": {"refractive_index_at_long_wavelengths": 2.48, "electronic_permittivity": 6.16, "refractive_index_at_589_nm": 2.75, "refractive_index_at_589_nm_by_polarisation": {"at 34° from c": 2.59, "at 44° from b": 2.77, "at 46° from b": 2.89}, "birefringence_at_long_wavelengths": 0.153, "birefringence_at_589_nm": 0.299, "abbe_number": null, "onset_of_direct_absorption_at_1_per_μm_eV": 2.3, "onset_above_band_gap_eV": 0.28, "onset_of_direct_absorption_at_10_per_μm_eV": 3.23, "direct_absorption_at_589_nm_per_μm": 0, "efficiency_of_an_ideal_solar_cell_0.5_μm_thick_by_direct_absorption_percent": 14.9}, "structure": {"cell": {"a": 20.067, "b": 4.674, "c": 9.189, "beta": 101.76}, "sites": [["Na", "2a", 0, 0, 0], ["Na", "4i", 0.3325, 0, 0.666], ["Ac", "4i", 0.3348, 0, 0.17], ["Np", "2c", 0, 0, 0.5], ["Te", "4i", 0.1625, 0, 0.5748], ["Te", "4i", 0.1654, 0, 0.0864], ["Te", "4i", 0.4976, 0, 0.737]], "relaxed_in": "r²SCAN+rVV10", "starting_structure": "a calculated one from the Alexandria database"}, "ground_state": {"method": "r²SCAN+rVV10", "program": "dft", "energy_above_hull_meV_per_atom": 5, "magnetic_order": "antiferromagnetic"}, "notes_on_the_results": {"notes": ["Every transition is moved up by 0.69 eV, which makes the least direct gap 2.16 eV, as in HSE06. The band gap in HSE06 is 2.02 eV, and without phonons nothing is absorbed between the two.", "The transition across r²SCAN+rVV10's least direct gap is weak: its Kane energy 2|p|²/m is 0.10 eV, as a mean over polarisations. The first transition at that point whose mean Kane energy is 1 eV or more lies 1.16 eV higher.", "Some polarisation reaches 1 per μm at 2.22 eV, and at 2.42 eV all of them do, a spread of 0.20 eV. The first polarisation lies at 33° from b and the last at 29° from c, 82° apart.", "Up to 9 eV, the mean ε₂, smoothed by 0.1 eV, has peaks of 6.6 at 4.0 eV and 11 at 6.1 eV.", "The mean index rises by 0.2626 from 656 to 486 nm, for an Abbe number of 6.7, which doesn't count, since the crystal absorbs at or near those wavelengths.", "Sunlight (AM1.5G) offers 14.1 mA/cm² above the band gap of 2.02 eV, of which a film 500 nm thick on a mirror, with no reflection at its front, absorbs 9.5 by direct transitions. With only the radiative loss of a perfect absorber with that gap, a film's efficiency would be 14.9%.", "The remaining notes are on the crystal's structure and ground state.", "The ground state's band edges weren't searched for again with spin–orbit coupling, so its gap with that may be too wide."]}, "run_times": {"this_property": ["HSE06 single point with band energies, 2 runs (24 atoms, 8 k-points, bands at 3 k-points, spin-polarised): 78 min to 3.2 h each on 32 vCPUs (Intel Xeon).", "PBEsol+U single point, with its SCF unconverged, 2 runs (24 atoms, 4 k-points, spin-polarised): 6.1 to 11 min each on 4 vCPUs (Intel Xeon).", "PBEsol+U single point (24 atoms, 4 k-points, spin-polarised): 8.3 min on 16 vCPUs (Intel Xeon).", "PBEsol+U single point (24 atoms, 4 k-points, spin-polarised): 73 s on 4 vCPUs (Intel Xeon).", "PBEsol+U search for the lowest filling of the orbitals (24 atoms, 4 k-points, spin-polarised, light settings): 6.0 min on 16 vCPUs (Intel Xeon).", "r²SCAN+rVV10 single point with independent-particle optics, with its SCF unconverged, 4 runs (24 atoms, 48 k-points, spin-polarised): from 22 min to 54 min (both of those: 1 k-point for the optics, 112 empty bands) on 16 vCPUs (Intel Xeon), summing to 2.4 h.", "r²SCAN+rVV10 single point with independent-particle optics, 2 runs (24 atoms, 48 k-points, spin-polarised): 66 min (1 k-point for the optics, 112 empty bands) and 1.9 h (215 empty bands, k·p interpolation between the k-points) on 32 vCPUs (Intel Xeon).", "Together these used 285 vCPU-hours."]}}